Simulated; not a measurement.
{"formula": "La5AuIn2", "space_group": "Pbam", "property": "plasma frequency and Fermi velocity", "method": {"name": "r²SCAN", "program": "The DFT code and BoltzTraP2 26.3.1", "known_error": "In our tests on 28 metals, its plasma frequencies missed the measured ones by 13% in the median and were mostly too high, most of all in the magnets Fe and FeSn, at 1.7 and 2.6 times the measured."}, "notes": ["BoltzTraP2 interpolated the bands from 504 irreducible k-points. The sums over the Fermi surface are at 300 K, without spin–orbit coupling. The plasma frequency is Drude's, unscreened. All electrons are taken to have one mean free path λ, which isn't calculated. Correlations that make electrons heavier are left out."], "values": {"plasma_frequency_eV": 1.78, "rms_fermi_velocity_1e5_m_per_s": 1.87, "resistivity_times_mean_free_path_1e-16_ohm_m2": 32.0, "lowest_plasma_frequency_eV": 1.59, "highest_plasma_frequency_eV": 1.93, "resistivity_times_mean_free_path_along_best_axis_1e-16_ohm_m2": 27.5, "resistivity_times_mean_free_path_along_worst_axis_1e-16_ohm_m2": 38.3}, "structure": {"cell": {"a": 7.116, "b": 13.609, "c": 5.302}, "sites": [["La", "2a", 0, 0, 0], ["La", "4g", 0.1295, 0.2822, 0], ["La", "4h", 0.1536, 0.5909, 0.5], ["Au", "2c", 0, 0.5, 0], ["In", "4h", 0.1119, 0.8467, 0.5]], "relaxed_in": "r²SCAN", "starting_structure": "a calculated one from the Alexandria database"}, "ground_state": {"method": "r²SCAN", "program": "dft", "energy_above_hull_meV_per_atom": 34, "magnetic_order": "none"}, "notes_on_the_results": {"notes": ["The plasma frequency is 1.93 eV along a, 1.80 along c and 1.59 along b, with a root mean square of 1.78. On their own k-mesh, these sums have 1.11 states per eV and atom at the Fermi level.", "The resistivity times λ is 27.5 × 10⁻¹⁶ Ω m² along a, 31.9 along c and 38.3 along b, with a harmonic mean of 32.0."]}, "run_times": {"this_property": ["r²SCAN single point with band energies, 7 runs (16 atoms, 108 k-points): from 26 s (bands at 40 k-points) to 82 s (bands at 504 k-points) on 16 vCPUs (AMD EPYC), summing to 5.5 min.", "BoltzTraP2, band interpolation and Boltzmann transport, 4 runs (16 atoms, 13 bands): from 3 s (40 irreducible k-points) to 4 s (504 irreducible k-points) on 4 vCPUs (AMD EPYC), summing to 13 s.", "Together these used 89 vCPU-minutes."]}}